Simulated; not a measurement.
{"material": "amorphous GeO₂", "defect": "C in place of O", "method": "These results are calculated by density functional theory, in the hybrid HSE06 unless a key names another functional. The film is modelled by 6 periodic cells, with no surface, which were chosen from 11 for a low energy and a wide gap. First the learned potential PET-MAD-S 1.6 quenched them from the melt at about 60 K/ps, with springs to keep hot anions from pairing. r²SCAN then aged each by keeping whichever of over 100 local disturbances lowered it, and r²SCAN+rVV10 relaxed it to zero stress. Plain r²SCAN then relaxed its atoms once more. Each site is a random O atom of a cell. The film only relaxes about the defect, and isn't melted or annealed with it, so an impurity that was there during growth may be bonded otherwise. Our plane-wave PAW DFT code relaxed each charge at fixed volume and spin, first in r²SCAN (500 eV) from distorted starts and from the neighbouring charges' structures, and then in HSE06 (450 eV) from the best of those, at the k-point (¼, ¼, ¼), with Γ too for the band edges. Spin–orbit coupling and zero-point motion are left out. Charged cells have Kumagai and Oba's correction, and vertical levels that of Gake et al., both in our own code, with the film's dielectric constants from perturbation theory in r²SCAN, at Γ in one to three of its cells. A carrier that is trapped away from the defect gets a point charge of its own, even in a neutral cell. Where such a neutral has one pair and no spin, the defect's point charge is shifted by the dipole of the ions' moves. With a distant carrier the correction is rough, and can be off by more than the error stated below.", "known_error": "In our tests, mostly on vacancies, H and main-group guests in oxides and nitrides, a site's thermodynamic level in HSE06 moved by 0.05 eV in VASP at the same structures (root mean square), by 0.2 in a cell four times as large, and by 0.2 with 60% more starts, which moved a mean of six sites by 0.1. Most hardly moved, and a few by 1 eV or more. Those starts moved HSE06's vertical levels by 0.4 eV, and formation energies in both HSE06 and r²SCAN by 0.2, apart from two sites in Si₃N₄. Where we compared them, HSE06's gaps of such cells lay from about 1.5 eV under measured ones (SiO₂ and AlN) to about 1 over (Nb₂O₅), so whether a level near an edge is in a real film's gap isn't settled.", "check_against_measurements": "In HSE06, eleven vertical levels in amorphous oxides were 0.9 eV from measured absorption, photoemission and detrapping energies (root mean square), which misses our bar of 0.6, though an absorption also has the attraction that these leave out. The error in a change was 1.2 eV, against 2.1 for predicting none. HSE06's thermodynamic levels in two silicate glasses failed against redox potentials in melts: under 80% of pairs were in order, and changes were worse than predicting none. A melt compensates each charge and these cells don't, and the errors follow the defect's charge, by about 1 eV for each unit.", "definitions": "A level is the Fermi level at which two relaxed charges are equal in energy, whatever barrier lies between them. A vertical level keeps the atoms of its first charge, and has no attraction between electron and hole. Each method's edges are its own highest filled and lowest empty levels of the same cell with nothing added. They can be tail states, and they and the film's own traps can lie on the miscoordinated atoms that a fast quench leaves. U is the level at which a charge gains an electron less that at which it loses one. It is given only at sites where every carrier is on or beside the defect, so its mean needn't be the difference of the mean levels. A carrier counts as spread if under about half of it lies in a sphere of 15 atoms' volume. So small a cell can't hold a shallow, hydrogen-like state. A state with no unpaired electron is spin-restricted. Some vertical levels' final states were also tried with two unpaired electrons, of parallel or opposed spins, and the lowest that is on or beside the defect counts. Each method has its own state of each charge, which is the lowest that it found before any correction, except that one with a spread carrier has to be 0.7 eV lower to count, and one with a carrier trapped elsewhere 0.5 eV. Charges that weren't tried can be lower, as the film itself can trap further carriers. A bond is any contact within 0.45 Å of the covalent radii's sum that no third atom bridges at over 80°. But two cations, or two anions, that have two N or O neighbours in common count as bonded only if they share a filled orbital near the gap. Formation energies have the Fermi level at the method's own valence edge, and exchange atoms with graphite and O₂ molecules. They leave out what the glass itself gained, where undoing the defect shows a gain. An atom's spin or share is that in its Voronoi cell. Where a state lists contacts between the film's cations, two that have an N or O neighbour in common appear only if they share a filled orbital near the gap. A real bond can be missing from that list.", "charges_tried": ["+2", "+1", "0", "−1", "−2"], "site": "5 of 6", "place_angstrom": [5.76, 5.04, 3.75], "bonds_of_the_O_that_was_there_in_r2scan": "Ge at 1.75, Ge at 1.77 Å", "the_host_cells_atoms_by_number_of_bonds_in_r2scan": {"Ge": {"4": 36}, "O": {"2": 72}}, "structure_before_relaxing_made_from_the_r2scan_host": {"lattice_angstrom": [[12.326, -0.205, -0.277], [-0.206, 11.805, -0.128], [-0.279, -0.127, 11.4]], "positions_angstrom": {"Ge1": [4.34, 6.1, 3.84], "Ge2": [3.3, 0.14, 9.24], "Ge3": [2.19, 4.35, 8.9], "Ge4": [5.08, 2.06, 2.57], "Ge5": [4.16, 5.97, 7.0], "Ge6": [8.89, 7.92, 3.61], "Ge7": [11.45, 9.47, 8.55], "Ge8": [5.05, 1.23, 6.77], "Ge9": [4.36, 2.43, 10.8], "Ge10": [7.1, 5.72, 4.65], "Ge11": [1.97, 9.57, 7.82], "Ge12": [6.59, 3.94, 7.17], "Ge13": [1.63, 4.59, 3.51], "Ge14": [11.07, 9.94, 3.8], "Ge15": [8.91, 7.89, 9.43], "Ge16": [0.25, 2.47, 1.56], "Ge17": [8.96, 4.91, 8.85], "Ge18": [4.72, 11.15, 3.91], "Ge19": [4.97, 8.71, 7.75], "Ge20": [1.49, 6.27, 11.2], "Ge21": [6.52, 8.93, 5.05], "Ge22": [4.21, 7.78, 1.2], "Ge23": [-0.07, 11.8, -0.16], "Ge24": [9.91, 2.14, 8.42], "Ge25": [1.78, 11.07, 4.94], "Ge26": [0.57, 1.84, 8.25], "Ge27": [-0.16, 6.57, 2.27], "Ge28": [1.33, 9.04, 0.97], "Ge29": [6.85, 10.15, 9.62], "Ge30": [10.08, 4.5, 0.68], "Ge31": [7.22, 1.48, 10.13], "Ge32": [10.77, -0.15, 6.56], "Ge33": [2.85, 2.35, 4.96], "Ge34": [10.52, 0.23, 1.87], "Ge35": [8.05, 2.21, 1.78], "Ge36": [7.4, 8.48, 0.58], "O37": [3.23, 10.33, 4.32], "O38": [3.37, 3.57, 9.93], "O39": [3.03, 5.42, 2.92], "O40": [0.95, 1.52, 0.26], "O41": [9.11, 6.57, 8.31], "O42": [0.83, 5.72, 1.1], "O43": [0.9, 7.92, 10.92], "O44": [11.26, 3.22, 0.68], "O45": [4.82, 0.31, 2.57], "O46": [10.51, 10.1, 7.22], "O47": [8.13, 7.38, 10.91], "O48": [8.25, 8.95, 4.89], "O49": [11.92, 1.11, 2.44], "O50": [7.26, 4.5, 8.68], "O51": [7.61, 4.64, 5.91], "O52": [4.96, 4.43, 6.87], "O53": [0.27, 5.69, 3.72], "O54": [1.84, 3.76, 5.03], "O55": [7.19, -0.01, 9.24], "O56": [3.48, 6.52, 0.2], "O57": [4.59, 0.12, 8.04], "O58": [5.86, 2.55, 9.88], "O59": [3.05, 9.11, 1.33], "O60": [0.45, 8.76, 8.11], "O61": [2.81, 5.73, 8.04], "O62": [5.49, 0.42, 5.3], "O63": [8.57, 6.21, 3.86], "O64": [5.26, 9.51, 9.26], "O65": [1.95, 0.91, 4.52], "O66": [11.51, 1.82, 9.05], "O67": [6.77, 2.4, 2.94], "O68": [8.04, 8.41, 2.18], "O69": [6.19, 7.2, 5.11], "O70": [1.93, 1.17, 9.05], "O71": [0.47, 10.14, 4.3], "O72": [5.85, 9.59, 6.51], "O73": [3.6, 6.4, 5.4], "O74": [4.69, 7.49, 2.85], "O75": [10.52, 8.55, 9.69], "O76": [10.76, 0.04, 0.12], "O77": [9.85, 3.79, 7.83], "O78": [0.74, 10.65, 0.89], "O79": [4.7, 2.92, 1.1], "O80": [6.48, 2.19, 7.13], "O81": [3.96, 0.72, 10.73], "O82": [5.35, 7.01, 7.78], "O83": [0.32, 8.25, 2.21], "O84": [8.77, 2.19, 9.74], "O85": [7.5, 10.12, -0.07], "O86": [5.73, 8.04, 0.39], "O87": [-0.04, 0.96, 6.87], "O88": [5.91, 9.89, 3.72], "O89": [9.18, 1.11, 2.51], "O90": [10.6, 8.24, 3.83], "O91": [9.54, 0.94, 7.18], "O92": [7.43, 1.29, 0.43], "O93": [7.95, 9.15, 8.67], "O94": [2.52, 10.31, 9.31], "O95": [3.27, 8.54, 7.31], "O96": [9.59, 4.95, 10.46], "O97": [1.19, 3.42, 7.83], "O98": [1.78, 10.89, 6.68], "O99": [1.07, 5.17, 9.96], "O100": [1.54, 3.29, 2.34], "O101": [10.51, 5.95, 1.6], "O102": [3.54, 2.09, 6.54], "O103": [10.4, 10.38, 2.26], "O104": [-0.26, 11.12, 9.6], "O105": [10.32, 11.2, 4.77], "O106": [8.61, 3.82, 1.36], "O107": [4.12, 2.75, 3.84], "C108": [5.76, 5.04, 3.75]}}, "gap_in_hse06_ev": 5.19, "gap_in_r2scan_ev": 3.9, "levels": [{"charges": "+2/+1", "above_valence_edge_in_hse06_ev": 3.02, "below_conduction_edge_in_hse06_ev": 2.17, "above_valence_edge_in_r2scan_ev": 2.18}, {"charges": "+1/0", "above_valence_edge_in_hse06_ev": 2.56, "below_conduction_edge_in_hse06_ev": 2.63, "above_valence_edge_in_r2scan_ev": 1.56, "notes_on_hse06": ["Here a carrier lies mainly on the film's atoms beyond the defect's first neighbours at charge 0, in a trap that the film has anyway or that the defect made."]}, {"charges": "0/−1", "above_valence_edge_in_hse06_ev": 5.04, "below_conduction_edge_in_hse06_ev": 0.16, "above_valence_edge_in_r2scan_ev": 3.99, "notes_on_hse06": ["Here a carrier lies mainly on the film's atoms beyond the defect's first neighbours at charge 0, in a trap that the film has anyway or that the defect made."]}, {"charges": "−1/−2", "above_valence_edge_in_hse06_ev": 4.93, "below_conduction_edge_in_hse06_ev": 0.26, "above_valence_edge_in_r2scan_ev": 4.06}, {"charges": "+2/0", "above_valence_edge_in_hse06_ev": 2.79, "below_conduction_edge_in_hse06_ev": 2.4, "above_valence_edge_in_r2scan_ev": 1.87, "notes_on_hse06": ["Here a carrier lies mainly on the film's atoms beyond the defect's first neighbours at charge 0, in a trap that the film has anyway or that the defect made."]}, {"charges": "0/−2", "above_valence_edge_in_hse06_ev": 4.98, "below_conduction_edge_in_hse06_ev": 0.21, "above_valence_edge_in_r2scan_ev": 4.02, "notes_on_hse06": ["Here a carrier lies mainly on the film's atoms beyond the defect's first neighbours at charge 0, in a trap that the film has anyway or that the defect made."]}], "vertical_levels": [{"from_charge": "+1", "to_charge": "+2", "above_valence_edge_in_hse06_ev": 1.09, "below_conduction_edge_in_hse06_ev": 4.11}, {"from_charge": "+1", "to_charge": "0", "above_valence_edge_in_hse06_ev": 4.69, "below_conduction_edge_in_hse06_ev": 0.5}, {"from_charge": "−1", "to_charge": "0", "above_valence_edge_in_hse06_ev": 1.43, "below_conduction_edge_in_hse06_ev": 3.76}, {"from_charge": "−1", "to_charge": "−2", "above_valence_edge_in_hse06_ev": 6.1, "below_conduction_edge_in_hse06_ev": -0.91, "notes_on_hse06": ["Here it lies within the conduction band."]}, {"from_charge": "−2", "to_charge": "−1", "above_valence_edge_in_hse06_ev": 3.76, "below_conduction_edge_in_hse06_ev": 1.43}], "states_in_hse06": [{"charge": "+2", "unpaired_electrons": 0, "carriers": "on or beside the defect", "lowest_of_the_charges_tried_at_fermi_levels": "below 2.79 eV", "formation_energy_in_r2scan_ev": 1.97, "correction_included_in_hse06_ev": 1.07, "bonds_of_the_added_C": "O at 1.19, O at 1.33, Ge at 1.98 Å", "new_bonds_between_anions": ["O67–C108 at 1.33 Å", "O107–C108 at 1.19 Å"], "shortest_new_or_shortened_unbridged_contacts_between_the_films_cations": ["Ge4–Ge33 at 2.53 Å"], "unpaired_electrons_tried_in_either_method": [0, 2], "starts": {"HSE06": 1, "r²SCAN": 18}, "largest_force_ev_per_angstrom": 0.043, "relaxed_positions_of_atoms_that_moved_over_0.15_angstrom": {"Ge1": [4.17, 6.25, 4.02], "Ge2": [3.2, 0.23, 9.04], "Ge3": [2.16, 4.18, 8.92], "Ge4": [4.03, 1.59, 2.49], "Ge5": [4.18, 5.45, 6.9], "Ge7": [11.31, 9.54, 8.52], "Ge8": [5.17, 1.12, 6.52], "Ge9": [4.16, 2.41, 10.85], "Ge10": [7.37, 5.32, 4.16], "Ge11": [1.88, 9.49, 7.94], "Ge12": [6.82, 3.87, 6.75], "Ge13": [1.95, 4.46, 3.18], "Ge14": [11.14, 9.96, 3.99], "Ge16": [0.36, 2.7, 1.11], "Ge17": [8.78, 4.91, 8.87], "Ge18": [4.79, 10.91, 3.93], "Ge19": [4.7, 8.23, 7.83], "Ge20": [1.88, 6.62, 10.77], "Ge21": [6.27, 8.44, 4.91], "Ge22": [4.29, 7.89, 1.3], "Ge24": [9.71, 2.1, 8.45], "Ge25": [1.77, 10.83, 5.05], "Ge26": [0.33, 1.83, 8.35], "Ge27": [0.26, 6.62, 1.79], "Ge28": [1.65, 9.26, 0.78], "Ge29": [6.62, 10.06, 9.66], "Ge30": [10.28, 4.55, 0.51], "Ge31": [7.01, 1.45, 10.22], "Ge32": [10.57, -0.07, 6.58], "Ge33": [2.62, 1.98, 4.56], "Ge34": [10.8, 0.34, 1.94], "Ge35": [8.34, 2.16, 1.78], "Ge36": [7.47, 8.58, 0.78], "O37": [3.14, 10.39, 4.08], "O38": [2.97, 3.57, 10.35], "O39": [3.7, 4.75, 3.27], "O40": [1.04, 1.56, -0.02], "O41": [8.96, 6.59, 8.44], "O42": [1.1, 5.89, 0.45], "O43": [1.27, 8.27, 10.65], "O44": [11.61, 3.56, -0.01], "O45": [5.08, 0.22, 2.69], "O46": [10.22, 10.27, 7.39], "O47": [8.15, 7.51, 11.07], "O48": [7.97, 8.41, 5.02], "O49": [11.93, 1.67, 2.19], "O50": [7.17, 4.44, 8.34], "O51": [7.97, 4.55, 5.6], "O52": [5.4, 4.56, 6.0], "O53": [0.91, 5.83, 3.24], "O54": [1.7, 3.44, 4.59], "O55": [6.82, -0.07, 9.4], "O56": [3.76, 6.77, 0.08], "O57": [4.56, 0.44, 7.97], "O58": [5.69, 2.59, 10.03], "O59": [3.38, 9.38, 1.14], "O60": [0.25, 8.91, 7.94], "O61": [3.27, 4.17, 7.58], "O62": [5.71, -0.15, 5.45], "O63": [8.64, 6.25, 3.43], "O64": [5.15, 9.23, 9.16], "O65": [1.55, 0.64, 4.68], "O66": [11.22, 1.51, 9.09], "O67": [7.17, 2.84, 2.98], "O68": [8.4, 8.88, 2.21], "O69": [5.96, 6.65, 4.34], "O70": [1.98, 1.36, 8.57], "O71": [0.42, 9.81, 4.82], "O72": [5.41, 8.81, 6.34], "O73": [3.44, 6.37, 5.59], "O74": [3.73, 7.49, 2.92], "O76": [10.91, 0.02, 0.21], "O77": [9.83, 3.8, 8.02], "O78": [1.05, 10.86, 0.83], "O79": [4.55, 2.58, 1.21], "O80": [6.55, 2.14, 6.82], "O81": [3.72, 0.74, 10.62], "O82": [5.03, 6.52, 7.99], "O83": [0.66, 8.31, 1.9], "O84": [8.52, 2.12, 9.71], "O85": [7.04, 10.07, -0.01], "O86": [6.01, 7.76, 1.27], "O87": [-0.2, 0.95, 6.93], "O88": [5.74, 9.49, 3.63], "O89": [9.25, 0.87, 2.52], "O90": [10.53, 8.33, 3.97], "O91": [9.35, 1.08, 7.07], "O93": [7.88, 9.21, 8.81], "O95": [2.97, 8.18, 7.66], "O96": [8.99, 4.88, 10.59], "O97": [0.64, 3.55, 8.37], "O98": [2.18, 10.74, 6.72], "O99": [1.87, 5.87, 9.22], "O100": [1.79, 3.43, 1.8], "O101": [10.9, 5.97, 1.34], "O102": [3.93, 2.02, 5.66], "O103": [11.14, 10.63, 2.4], "O106": [9.31, 3.58, 1.59], "O107": [6.44, 4.54, 1.67], "C108": [6.82, 4.1, 2.7]}}, {"charge": "+1", "unpaired_electrons": 1, "carriers": "on or beside the defect", "formation_energy_in_r2scan_ev": 4.16, "correction_included_in_hse06_ev": 0.29, "bonds_of_the_added_C": "O at 1.36, O at 1.47, Ge at 1.96, Ge at 2.07 Å", "new_bonds_between_anions": ["O52–C108 at 1.47 Å", "O69–C108 at 1.36 Å"], "atoms_with_most_spin": [{"atom": "Ge10", "spin": 0.5, "from_the_added_atom_angstrom": 2.1, "bonds": "O at 1.77, O at 1.81, C at 2.07 Å"}, {"atom": "C108", "spin": 0.16}], "other_minima": [{"uncorrected_energy_over_this_in_hse06_ev": -0.15, "unpaired_electrons": 1, "carriers": "some trapped elsewhere in the film"}], "unpaired_electrons_tried_in_either_method": [1, 3], "starts": {"HSE06": 2, "r²SCAN": 18}, "largest_force_ev_per_angstrom": 0.025, "relaxed_positions_of_atoms_that_moved_over_0.15_angstrom": {"Ge1": [4.15, 6.18, 3.99], "Ge3": [2.38, 4.24, 8.91], "Ge5": [4.21, 5.84, 6.94], "Ge6": [8.95, 7.9, 3.85], "Ge7": [11.33, 9.59, 8.44], "Ge8": [4.9, 1.2, 6.72], "Ge10": [7.59, 4.95, 3.97], "Ge12": [6.87, 3.84, 6.69], "Ge13": [1.65, 4.48, 3.28], "Ge15": [8.89, 7.98, 9.6], "Ge16": [0.17, 2.57, 1.28], "Ge17": [8.78, 4.93, 8.9], "Ge19": [4.8, 8.61, 7.91], "Ge20": [1.75, 6.53, 10.89], "Ge21": [6.49, 8.82, 5.21], "Ge22": [4.24, 7.91, 1.35], "Ge27": [-0.01, 6.52, 1.78], "Ge28": [1.48, 9.17, 0.84], "Ge29": [6.7, 10.12, 9.8], "Ge31": [7.06, 1.51, 10.11], "Ge32": [10.74, 0.02, 6.48], "Ge33": [2.76, 2.23, 4.83], "Ge36": [7.48, 8.55, 0.83], "O38": [3.05, 3.54, 10.36], "O39": [3.21, 5.18, 2.96], "O40": [0.9, 1.52, 0.09], "O41": [9.1, 6.6, 8.57], "O42": [0.83, 5.79, 0.42], "O43": [1.18, 8.18, 10.71], "O44": [11.31, 3.38, 0.23], "O45": [4.96, 0.19, 2.61], "O46": [10.32, 10.34, 7.25], "O47": [8.27, 7.53, 11.16], "O48": [8.21, 8.82, 5.16], "O49": [11.74, 1.41, 2.27], "O50": [7.21, 4.61, 8.2], "O51": [8.01, 3.93, 5.41], "O52": [5.57, 4.98, 5.94], "O53": [0.39, 5.66, 3.26], "O54": [1.68, 3.59, 4.78], "O55": [6.97, -0.05, 9.38], "O56": [3.54, 6.65, 0.38], "O58": [5.69, 2.58, 9.9], "O59": [3.18, 9.3, 1.28], "O60": [0.28, 8.9, 7.92], "O61": [3.66, 4.43, 7.73], "O63": [8.85, 6.19, 4.03], "O64": [5.14, 9.4, 9.41], "O65": [1.96, 0.77, 4.34], "O66": [11.36, 1.71, 9.02], "O68": [8.14, 8.49, 2.42], "O69": [6.25, 7.05, 5.33], "O70": [1.99, 1.32, 8.9], "O72": [5.72, 9.4, 6.65], "O73": [3.32, 6.41, 5.56], "O74": [4.35, 7.63, 3.07], "O77": [9.9, 3.91, 8.02], "O80": [6.2, 2.3, 7.07], "O82": [5.1, 6.88, 7.99], "O83": [0.49, 8.17, 1.93], "O84": [8.56, 2.16, 9.54], "O85": [7.34, 10.15, 0.11], "O86": [5.87, 7.91, 0.77], "O88": [5.97, 9.78, 3.86], "O89": [9.05, 0.81, 2.46], "O90": [10.61, 8.33, 4.01], "O91": [9.51, 1.18, 6.97], "O92": [7.39, 1.48, 0.43], "O93": [7.83, 9.15, 8.87], "O95": [3.11, 8.48, 7.44], "O96": [8.75, 4.7, 10.62], "O97": [0.96, 3.58, 8.14], "O99": [1.94, 5.88, 9.31], "O100": [1.54, 3.35, 1.97], "O101": [10.61, 5.98, 1.26], "O102": [3.38, 2.02, 6.43], "O103": [10.65, 10.4, 2.22], "O105": [10.42, 11.3, 4.7], "O106": [8.93, 3.67, 1.76], "C108": [5.91, 5.84, 4.8]}}, {"charge": "0", "unpaired_electrons": 0, "carriers": "some trapped elsewhere in the film", "lowest_of_the_charges_tried_at_fermi_levels": "above 2.79 eV and below 4.98 eV", "formation_energy_in_r2scan_ev": 5.72, "correction_included_in_hse06_ev": 0.06, "bonds_of_the_added_C": "O at 1.18, Ge at 1.99, Ge at 2.03 Å", "new_bonds_between_anions": ["O107–C108 at 1.18 Å"], "shortest_new_or_shortened_unbridged_contacts_between_the_films_cations": ["Ge4–Ge33 at 2.52 Å"], "trapped_pairs": [{"what": "a pair of electrons", "mainly_on": [{"atom": "Ge4", "share": 0.16, "from_the_added_atom_angstrom": 3.6, "bonds": "O at 1.74, O at 1.78, O at 1.78, Ge at 2.52 Å"}, {"atom": "Ge33", "share": 0.14, "from_the_added_atom_angstrom": 4.4, "bonds": "O at 1.74, O at 1.75, O at 1.76, Ge at 2.52 Å"}, {"atom": "O45", "share": 0.14, "from_the_added_atom_angstrom": 5.3, "bonds": "Ge at 1.75, Ge at 1.78 Å"}, {"atom": "O102", "share": 0.13, "from_the_added_atom_angstrom": 4.9, "bonds": "Ge at 1.73, Ge at 1.74 Å"}]}], "other_minima": [{"uncorrected_energy_over_this_in_hse06_ev": 0.65, "unpaired_electrons": 0}, {"uncorrected_energy_over_this_in_hse06_ev": 1.85, "unpaired_electrons": 0, "carriers": "on or beside the defect"}], "unpaired_electrons_tried_in_either_method": [0, 2], "starts": {"HSE06": 3, "r²SCAN": 27}, "largest_force_ev_per_angstrom": 0.022, "relaxed_positions_of_atoms_that_moved_over_0.15_angstrom": {"Ge2": [3.24, 0.22, 9.1], "Ge4": [4.97, 1.88, 2.75], "Ge5": [4.32, 5.6, 6.79], "Ge6": [9.11, 8.03, 3.81], "Ge8": [5.23, 1.15, 6.68], "Ge9": [4.17, 2.4, 10.94], "Ge10": [7.48, 5.57, 4.54], "Ge12": [6.87, 3.84, 6.86], "Ge13": [1.75, 4.48, 3.25], "Ge14": [11.27, 10.07, 3.79], "Ge15": [8.9, 7.97, 9.6], "Ge16": [0.14, 2.55, 1.34], "Ge17": [8.75, 4.89, 9.03], "Ge18": [4.96, 10.96, 4.01], "Ge19": [4.82, 8.46, 7.82], "Ge20": [1.73, 6.6, 10.96], "Ge21": [6.64, 8.7, 5.21], "Ge22": [4.22, 8.02, 1.37], "Ge24": [9.77, 2.1, 8.47], "Ge25": [1.94, 11.04, 4.86], "Ge26": [0.45, 1.96, 8.36], "Ge27": [0.0, 6.48, 1.89], "Ge28": [1.41, 9.19, 0.96], "Ge29": [6.68, 10.07, 9.74], "Ge31": [6.99, 1.48, 10.2], "Ge32": [10.78, 0.02, 6.53], "Ge33": [3.22, 2.22, 4.53], "Ge35": [7.96, 2.16, 1.98], "Ge36": [7.51, 8.61, 0.84], "O37": [3.45, 10.27, 4.52], "O38": [3.01, 3.58, 10.39], "O39": [3.2, 5.25, 2.75], "O40": [0.85, 1.5, 0.14], "O41": [9.09, 6.54, 8.63], "O42": [0.89, 5.8, 0.54], "O43": [1.07, 8.23, 10.82], "O44": [11.29, 3.4, 0.32], "O45": [5.03, 0.11, 2.67], "O46": [10.43, 10.32, 7.27], "O47": [8.24, 7.54, 11.15], "O48": [8.36, 8.88, 5.17], "O49": [11.67, 1.41, 2.31], "O50": [7.15, 4.54, 8.42], "O51": [8.07, 4.38, 5.7], "O52": [5.51, 4.54, 6.03], "O53": [0.4, 5.57, 3.34], "O54": [2.15, 3.6, 4.7], "O55": [6.82, -0.07, 9.42], "O56": [3.58, 6.81, 0.3], "O58": [5.64, 2.57, 9.96], "O59": [3.11, 9.39, 1.33], "O60": [0.34, 8.83, 7.99], "O61": [3.43, 4.44, 7.69], "O62": [5.84, 0.22, 5.36], "O63": [8.96, 6.31, 3.96], "O64": [5.18, 9.24, 9.34], "O65": [2.14, 0.85, 4.37], "O66": [11.33, 1.61, 9.09], "O67": [6.64, 2.4, 3.1], "O68": [8.28, 8.58, 2.38], "O69": [6.43, 6.96, 5.11], "O70": [2.04, 1.39, 8.7], "O71": [0.66, 10.2, 4.06], "O72": [5.81, 9.28, 6.63], "O74": [4.25, 7.7, 3.08], "O77": [9.82, 3.82, 8.15], "O79": [4.55, 2.68, 1.26], "O81": [3.78, 0.72, 10.67], "O82": [5.11, 6.74, 7.85], "O83": [0.48, 8.15, 2.06], "O84": [8.56, 2.03, 9.71], "O85": [7.38, 10.18, 0.05], "O86": [5.88, 8.07, 0.85], "O87": [-0.08, 1.18, 6.89], "O88": [6.07, 9.65, 3.85], "O89": [8.94, 0.83, 2.51], "O90": [10.78, 8.42, 4.01], "O91": [9.49, 1.09, 7.06], "O92": [7.27, 1.5, 0.53], "O93": [7.89, 9.18, 8.84], "O94": [2.46, 10.41, 9.17], "O95": [3.14, 8.46, 7.34], "O96": [8.73, 4.69, 10.75], "O97": [0.8, 3.66, 8.36], "O98": [1.67, 10.87, 6.58], "O99": [1.86, 5.96, 9.38], "O100": [1.53, 3.27, 2.03], "O101": [10.62, 5.96, 1.36], "O102": [3.91, 2.12, 6.13], "O103": [10.56, 10.45, 2.26], "O105": [10.52, 11.33, 4.74], "O106": [8.9, 3.64, 1.89], "O107": [6.22, 5.12, 1.98], "C108": [6.08, 5.31, 3.14]}}, {"charge": "−1", "unpaired_electrons": 1, "carriers": "on or beside the defect", "formation_energy_in_r2scan_ev": 9.7, "correction_included_in_hse06_ev": 0.25, "bonds_of_the_added_C": "Ge at 1.92, Ge at 1.92, Ge at 2.10 Å", "atoms_with_most_spin": [{"atom": "C108", "spin": 0.86}], "unpaired_electrons_tried_in_either_method": [1], "starts": {"HSE06": 1, "r²SCAN": 18}, "largest_force_ev_per_angstrom": 0.015, "relaxed_positions_of_atoms_that_moved_over_0.15_angstrom": {"Ge1": [4.23, 6.01, 3.78], "Ge2": [3.31, 0.23, 9.37], "Ge4": [5.27, 2.75, 2.87], "Ge9": [4.41, 2.51, 10.95], "Ge10": [7.06, 5.59, 4.44], "Ge13": [1.46, 4.62, 3.59], "Ge18": [4.76, 11.44, 3.83], "Ge21": [6.4, 8.9, 4.85], "Ge33": [2.68, 2.41, 5.09], "O37": [3.21, 10.61, 4.06], "O39": [2.71, 5.64, 3.01], "O45": [4.98, 0.86, 2.75], "O48": [8.14, 8.96, 4.76], "O53": [0.03, 5.64, 3.68], "O54": [1.61, 3.79, 5.12], "O57": [4.62, 0.31, 8.22], "O62": [5.44, 0.35, 5.49], "O65": [1.75, 1.0, 4.68], "O67": [7.03, 2.45, 3.1], "O69": [6.18, 7.13, 4.86], "O72": [5.8, 9.49, 6.37], "O79": [4.87, 3.19, 1.17], "O81": [3.91, 0.83, 10.89], "O88": [5.82, 10.03, 3.63], "O98": [1.97, 10.91, 6.64], "O107": [3.9, 2.91, 3.99], "C108": [5.63, 4.72, 3.51]}}, {"charge": "−2", "unpaired_electrons": 0, "lowest_of_the_charges_tried_at_fermi_levels": "above 4.98 eV", "formation_energy_in_r2scan_ev": 13.76, "correction_included_in_hse06_ev": 1.09, "bonds_of_the_added_C": "Ge at 1.84, Ge at 1.85, Ge at 1.95 Å", "other_minima": [{"uncorrected_energy_over_this_in_hse06_ev": -0.2, "unpaired_electrons": 0, "carriers": "some trapped elsewhere in the film"}], "unpaired_electrons_tried_in_either_method": [0], "starts": {"HSE06": 2, "r²SCAN": 8}, "largest_force_ev_per_angstrom": 0.034, "relaxed_positions_of_atoms_that_moved_over_0.15_angstrom": {"Ge1": [4.24, 5.95, 3.84], "Ge2": [3.32, 0.27, 9.37], "Ge4": [5.31, 2.86, 2.93], "Ge9": [4.45, 2.52, 10.97], "Ge10": [6.99, 5.49, 4.43], "Ge13": [1.43, 4.65, 3.56], "Ge18": [4.84, 11.45, 3.82], "Ge21": [6.37, 8.84, 4.85], "Ge33": [2.66, 2.38, 4.94], "O37": [3.19, 10.77, 3.97], "O39": [2.69, 5.68, 3.04], "O45": [5.33, 0.85, 2.77], "O48": [8.12, 8.93, 4.75], "O52": [4.91, 4.4, 7.05], "O53": [0.0, 5.68, 3.69], "O54": [1.64, 3.8, 5.07], "O57": [4.61, 0.38, 8.2], "O62": [5.49, 0.24, 5.54], "O65": [1.59, 1.01, 4.76], "O67": [7.12, 2.64, 3.09], "O68": [8.16, 8.34, 2.07], "O69": [6.16, 7.09, 4.88], "O72": [5.82, 9.45, 6.39], "O79": [5.0, 3.19, 1.16], "O81": [3.91, 0.84, 10.9], "O88": [5.78, 9.96, 3.64], "O92": [7.57, 1.24, 0.47], "O96": [9.7, 4.97, 10.32], "O98": [2.0, 10.89, 6.6], "O100": [1.4, 3.44, 2.31], "O101": [10.43, 6.0, 1.46], "O106": [8.62, 3.8, 1.12], "O107": [3.64, 2.57, 3.57], "C108": [5.52, 4.62, 3.72]}}]}